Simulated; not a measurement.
{"formula": "Mg2Ga2Se2S3", "space_group": "P-3m1", "property": "electric field gradients and quadrupole couplings", "method": {"name": "r²SCAN+rVV10", "program": "dft", "known_error": "In our tests on 74 crystals, 83 quadrupole couplings of various elements lay typically 10% from the measured ones, and within 25% four times in five, though small ones can be far off."}, "notes": ["The gradients are for atoms at rest. Vzz is the tensor's principal value of largest size. A coupling is the size of eQVzz/h, for the isotope's tabulated quadrupole moment Q (Stone, IAEA, INDC(NDS)-0833, 2021). A site's number counts its element's sites in the structure's order.", "The remaining notes are on the crystal's structure and ground state.", "The gap in r²SCAN+rVV10 is typically 20 to 30% too narrow, by our tests."], "structure": {"cell": {"a": 3.777, "c": 15.534}, "sites": [["Mg", "2d", "1/3", "2/3", 0.0964], ["Ga", "2d", "1/3", "2/3", 0.6789], ["Se", "2d", "1/3", "2/3", 0.3934], ["S", "1a", 0, 0, 0], ["S", "2d", "1/3", "2/3", 0.8193]], "relaxed_in": "r²SCAN+rVV10", "starting_structure": "a calculated one, made by putting other elements into a structure from the Materials Project or the Crystallography Open Database and relaxing it with the learned potential PET-OMat"}, "values": {"sites": {"Mg": {"Vzz_1e21_V_per_m2": 0.132, "asymmetry": 0.0, "isotope": "25Mg", "quadrupole_coupling_size_MHz": 0.635, "highest_NQR_line_MHz": 0.191}, "Ga": {"Vzz_1e21_V_per_m2": -7.43, "asymmetry": 0.0, "Vzz_axis": "along c (towards a neighbouring S)", "isotope": "69Ga", "quadrupole_coupling_size_MHz": 30.7, "highest_NQR_line_MHz": 15.4}, "Se": {"Vzz_1e21_V_per_m2": -13.4, "asymmetry": 0.0}, "S1": {"Vzz_1e21_V_per_m2": -1.43, "asymmetry": 0.0, "isotope": "33S", "quadrupole_coupling_size_MHz": 2.41, "highest_NQR_line_MHz": 1.2}, "S2": {"Vzz_1e21_V_per_m2": 12.5, "asymmetry": 0.0, "isotope": "33S", "quadrupole_coupling_size_MHz": 21.0, "highest_NQR_line_MHz": 10.5}}}, "ground_state": {"method": "r²SCAN+rVV10", "program": "dft", "energy_above_hull_meV_per_atom": 2, "magnetic_order": "none"}, "notes_on_the_results": {"notes": ["By Löwdin's projections, Ga's p orbital along the axis of Vzz holds 0.60 electrons, and the two across it 0.55 each on average. These counts move charge from anions to cations, so they compare only between sites with like neighbours, and to about 0.03 electron. In our tests an imbalance of under 0.2 electron followed the gradient poorly."]}, "run_times": {"this_property": ["r²SCAN+rVV10 single point with electric field gradients (9 atoms, 225 k-points): 12 s on 4 vCPUs (AMD EPYC).", "r²SCAN+rVV10 single point (9 atoms, 225 k-points): 14 s on 4 vCPUs (AMD EPYC).", "Together these used 1.7 vCPU-minutes."]}}